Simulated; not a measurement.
{"formula": "Na2GeSe3", "space_group": "P2_1/c", "property": "electric field gradients and quadrupole couplings", "method": {"name": "r²SCAN+rVV10", "program": "dft", "known_error": "In our tests on 74 crystals, 83 quadrupole couplings of various elements lay typically 10% from the measured ones, and within 25% four times in five, though small ones can be far off."}, "notes": ["The gradients are for atoms at rest. Vzz is the tensor's principal value of largest size. A coupling is the size of eQVzz/h, for the isotope's tabulated quadrupole moment Q (Stone, IAEA, INDC(NDS)-0833, 2021). A site's number counts its element's sites in the structure's order.", "The remaining notes are on the crystal's structure and ground state.", "The gap in r²SCAN+rVV10 is typically 20 to 30% too narrow, by our tests."], "caution": "Some of these results are doubtful; see the notes after them.", "values": {"sites": {"Na1": {"Vzz_1e21_V_per_m2": 0.83, "asymmetry": 0.31, "Vzz_axis": "at 81° to its shortest bond (to Se)", "isotope": "23Na", "quadrupole_coupling_size_MHz": 2.1, "highest_NQR_line_MHz": 1.07}, "Na2": {"Vzz_1e21_V_per_m2": -0.35, "asymmetry": 0.99, "isotope": "23Na", "quadrupole_coupling_size_MHz": 0.87, "highest_NQR_line_MHz": 0.502}, "Ge": {"Vzz_1e21_V_per_m2": 6.53, "asymmetry": 0.88, "isotope": "73Ge", "quadrupole_coupling_size_MHz": 30.9, "highest_NQR_line_MHz": 4.81}, "Se1": {"Vzz_1e21_V_per_m2": 38.0, "asymmetry": 0.03}, "Se2": {"Vzz_1e21_V_per_m2": 40.2, "asymmetry": 0.08}, "Se3": {"Vzz_1e21_V_per_m2": -32.9, "asymmetry": 0.69}}}, "structure": {"cell": {"a": 7.046, "b": 15.968, "c": 6.041, "beta": 113.84}, "sites": [["Na", "4e", 0.0674, 0.1662, 0.0269], ["Na", "4e", 0.2774, 0.5251, 0.1652], ["Ge", "4e", 0.4671, 0.1688, 0.6527], ["Se", "4e", 0.116, 0.1463, 0.5508], ["Se", "4e", 0.3054, 0.5597, 0.6651], ["Se", "4e", 0.4515, 0.6917, 0.1924]], "relaxed_in": "r²SCAN+rVV10", "starting_structure": "a calculated one from the Materials Project"}, "ground_state": {"method": "r²SCAN+rVV10", "program": "dft", "energy_above_hull_meV_per_atom": 0, "magnetic_order": "none"}, "notes_on_the_results": {"notes": ["Where the asymmetry is near 1, Vzz's sign and axis say little.", "The remaining notes are on the crystal's structure and ground state.", "Learned potentials relaxed some other structures of this formula and put them higher, and DFT didn't calculate them, so one may still be lower."]}, "run_times": {"this_property": ["r²SCAN+rVV10 single point with electric field gradients (24 atoms, 72 k-points): 27 s on 16 vCPUs (AMD EPYC)."]}}